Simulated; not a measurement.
{"material": "Pm-3m SrTiO₃(100) on P6₃/mmc Ru(10-10)", "what": "A dielectric film's permittivity, and the inverse capacitance of its ideal interface, calculated in r²SCAN+rVV10", "check_against_measurements": "The interface capacitance from this method failed its check against measurements, so it is only an ideal, abrupt interface's and shouldn't be taken for a real device's. On six measured capacitors it did worse than guessing, being about 60 m²/F too low for two of amorphous Al₂O₃, for which sapphire stood in, and from 7 too low to 9 too high for the others. The permittivities were far better than guessing, but also missed the bars that were set beforehand: the static one through a few crystals with soft modes, and the electronic one narrowly.", "cell": {"method": "Both lattices are from r²SCAN+rVV10 in VASP, and the electrode is strained to fit the film. This is the pair's smallest fit, whose faces needn't be those that would grow. The learned potential PET-MAD, with D3's dispersion, relaxed 32 placings and chose the endings and how the two lie. r²SCAN+rVV10 in our DFT code then relaxed the stack to 0.01 eV/Å, within any symmetry that it nearly had, and with the electrode's last 3 Å held where that potential left it. The DFT runs have no spin. It wasn't searched for unstable modes, and nothing tests whether the two would react.", "film": {"bulk_lattice_lengths_A": [3.902, 3.902, 3.902], "atoms": 90, "thickness_between_outer_atoms_A": 21.6, "plane_at_the_interface_before_relaxing": "3 Ti and 6 O"}, "electrode": {"bulk_lattice_lengths_A": [2.699, 2.699, 4.267], "atoms": 40, "thickness_between_outer_atoms_A": 10.0, "plane_at_the_interface_before_relaxing": "4 Ru", "strain_in_the_plane": "+2.2% and −3.0%"}, "shortest_distance_across": "2.05 Å, from the electrode's Ru to the film's O"}, "with_frozen_ions": {"method": "r²SCAN+rVV10, with electrons and then holes drawn in by a charged sheet over the film. The ions are frozen.", "program": "our DFT code", "no_value": "The gate changed the filling of the film's own levels by more than our limit, which is 2% of the added carriers, with both electrons and holes. That says nothing of a real stack's leakage, since this functional's gaps are too narrow and the levels may belong to the film's cut faces."}, "bulk_crystal": {"method": "The dielectric response of the film's bulk crystal in r²SCAN+rVV10, along the film's normal, at 0 K and in a fixed cell", "program": "our DFT code", "known_error": "Against measurements, the electronic value was 5% too high on average (41 crystals). The static one was a median of 5% off (43), but up to 60% too high where a mode is soft, and over three times too high in rutile.", "why_null": "The crystal has an unstable mode at 0 K, and so no static permittivity.", "pressure_at_this_lattice_GPa": -0.8, "static_permittivity": null, "electronic_permittivity": 5.65}, "structure": {"about": "As relaxed above. The first 90 atoms are the film's.", "cell_in_the_plane_A": [[3.902, 3.902], [-7.804, 3.902]], "symbols": "Sr O Ti O O Sr O Ti O O Sr O Ti O O Sr O Ti O O Sr O Ti O O Sr O Ti O O Sr O Ti O O Sr O Ti O O Sr O Ti O O Sr O Ti O O Sr O Ti O O Sr O Ti O O Sr O Ti O O Sr O Ti O O Sr O Ti O O Sr O Ti O O Sr O Ti O O Sr O Ti O O Ru Ru Ru Ru Ru Ru Ru Ru Ru Ru Ru Ru Ru Ru Ru Ru Ru Ru Ru Ru Ru Ru Ru Ru Ru Ru Ru Ru Ru Ru Ru Ru Ru Ru Ru Ru Ru Ru Ru Ru", "positions_A": "-3.90 3.90 39.31; -1.95 5.85 39.53; -1.95 5.85 37.62; -3.90 5.85 37.58; -1.95 3.90 37.57; -3.90 3.90 35.57; -1.95 5.85 35.61; -1.95 5.85 33.68; -3.90 5.85 33.67; -1.95 3.90 33.67; -3.90 3.90 31.71; -1.95 5.85 31.72; -1.95 5.85 29.78; -3.90 5.85 29.77; -1.95 3.90 29.77; -3.90 3.90 27.83; -1.96 5.86 27.83; -1.95 5.85 25.89; -3.90 5.85 25.87; -1.95 3.90 25.90; -3.90 3.90 23.94; -1.92 5.82 23.92; -1.96 5.86 21.98; -3.92 5.85 22.04; -1.95 3.90 21.89; -3.97 3.97 20.07; -2.13 6.04 20.08; -1.85 5.76 18.22; -3.88 5.81 17.97; -1.95 3.90 18.49; -7.80 3.90 39.31; -5.85 5.85 39.53; 1.95 1.95 37.62; 0.00 1.95 37.58; -5.85 3.90 37.58; -7.80 3.90 35.57; -5.85 5.85 35.61; 1.95 1.95 33.68; 0.00 1.95 33.67; -5.85 3.90 33.67; 0.00 0.00 31.71; 1.95 1.95 31.72; 1.95 1.95 29.78; 0.00 1.95 29.77; -5.85 3.90 29.77; 0.00 0.00 27.83; 1.95 1.95 27.82; 1.95 1.95 25.88; 0.00 1.95 25.87; -5.85 3.90 25.87; 0.00 0.00 23.93; 1.95 1.95 23.95; 1.95 1.95 22.02; 0.02 1.95 22.04; -5.85 3.92 22.04; 3.90 3.90 19.96; -5.85 5.85 19.93; -5.85 5.85 17.95; -0.02 1.99 17.97; -5.81 3.88 17.97; 0.00 3.90 39.31; -1.95 1.95 39.53; -1.95 1.95 37.62; 0.00 5.85 37.57; 1.95 3.90 37.58; 0.00 3.90 35.57; -1.95 1.95 35.61; -1.95 1.95 33.68; -3.90 1.95 33.67; 1.95 3.90 33.67; 0.00 3.90 31.71; -1.95 1.95 31.72; -1.95 1.95 29.78; -3.90 1.95 29.77; 1.95 3.90 29.77; 0.00 3.90 27.83; -1.94 1.94 27.83; -1.95 1.95 25.89; -3.90 1.95 25.90; 1.95 3.91 25.87; 0.00 3.90 23.94; -1.98 1.98 23.92; -1.94 1.94 21.98; -3.90 1.95 21.89; 1.95 3.88 22.04; 0.07 3.83 20.07; -1.77 1.77 20.08; -2.05 2.05 18.22; -3.90 1.95 18.49; 1.91 3.93 17.97; -2.93 2.93 6.00; -3.41 5.36 6.67; -1.95 3.90 8.21; -2.44 6.34 8.98; -2.93 2.93 10.57; -3.41 5.37 11.33; -1.95 3.90 12.93; -2.42 6.32 13.71; -2.94 2.95 15.22; -3.44 5.38 16.02; -7.80 3.90 6.00; -0.49 2.44 6.67; -6.83 4.88 8.21; 0.49 3.41 8.98; -7.80 3.90 10.56; -0.49 2.44 11.33; -6.84 4.86 12.92; 0.49 3.41 13.67; -3.90 7.80 15.17; -0.46 2.42 16.02; -0.97 4.88 6.00; -5.36 3.41 6.67; 0.00 5.85 8.21; -4.39 4.39 8.98; -0.97 4.88 10.57; -5.37 3.41 11.33; 0.00 5.85 12.92; -4.39 4.39 13.67; -0.96 4.86 15.22; -5.38 3.43 16.01; -5.85 5.85 6.00; 1.46 4.39 6.67; -4.88 6.83 8.21; -1.46 1.46 8.98; -5.85 5.85 10.57; 1.47 4.39 11.33; -4.86 6.84 12.92; -1.48 1.48 13.71; -5.85 5.85 15.15; 1.48 4.37 16.01"}, "run_times": ["structure search with the learned potential PET-MAD and D3 (130 atoms): 361 s on 16 vCPUs (AMD EPYC).", "r²SCAN+rVV10 relaxation of the stack in our DFT code (130 atoms): 355 s on 16 vCPUs (AMD EPYC).", "r²SCAN+rVV10 gating of the stack with frozen ions in our DFT code, 2 runs (130 atoms): 539 to 621 s each on 16 vCPUs (AMD EPYC).", "r²SCAN+rVV10 dielectric response of the bulk crystal in our DFT code (5 atoms): 20 s on 16 vCPUs (AMD EPYC)."]}